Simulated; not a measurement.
{"title": "The resistivity that dilute N adds to OsAl", "method": "Plane-wave PAW DFT in our DFT code, at 570 eV with a Fermi–Dirac smearing of 0.1 eV. In a small cell of 64 sites, r²SCAN relaxed each defect from one or more shaken starts with no symmetry, and the lowest end was searched for lower electronic and magnetic states in each functional but LAK, which is run without spin, and only where r²SCAN finds no moment. A moment that gains under 0.01 eV is dropped. That form, and up to two within 0.2 eV of it, were then relaxed with their symmetry held in a large cell of 216 sites at the crystal's own lattice, which chose between them. The resistivity is that of a lone defect in the infinite metal, to all orders in the large cell's self-consistent potential (on 3×3×3 k-points), and is averaged over its equivalent sites and orientations. One at.% is one defect for each 100 of the crystal's atoms. At the Al site, a separate search in that small cell began with the guest in holes beside the empty site, or in the place of an unlike neighbour that had moved onto it. A few of its lowest new ends were further starts, and were ranked in the large cell too. One is taken if it's lower by about 0.02 eV or more. At the Al site, a lower form of another sort, with the guest well off that site or a host atom off its own, is given separately, as a pair. Its gain is from the final runs, while the energies of the next lowest ends are the relaxations', so the two can differ. PBEsol, RPBE and LAK take the same structure, scaled to their own volume of the crystal. It's the cold, dilute limit, with no phonons, clusters or Kondo effect, and with no spin–orbit coupling unless that is named.", "our tests": "In our r²SCAN tests on about ten symmetric defects in six good metals, a denser mesh or a smearing of 0.04 eV changed the resistivity by at most 2%, and a cell of half the size by at most 4% (or 5% for one very weak scatterer). On 28 impurities' places, about twice as many fresh starts of the same kinds found nothing lower by more than about 0.01 eV, but other kinds of start often did. The functionals' spread is no bound on the error. Every guest between the sites also had a separate search, which began with it in a host atom's place. That found a lower form for about one in twelve, all in compounds, and their records give that form or tell of it. About half of all the guests between the sites also had a wider search in VASP, which led to a form lower than ours for about 4% of them, so some of the rest probably have one too. Where H, B, C, N, O, F, P, S, Cl or Ar stands for a host atom, it was also searched from farther off that site. That found a lower form or pair at about one site in five, as their records say. Other guests had that search only in a few roomy hosts. About 600 of the searched sites also had a wider search in VASP, which led to a still lower form or pair at about 4% of them, so some of the rest probably have one too.", "lab check": "This method passed its lab check on elemental metals. The main method differed from the measured residual resistivities of 67 solutes and vacancies, in 12 elemental metals, by 30% on average, where our limit for passing is 35%. The 6 vacancies were off by a factor of 1.6 on average (5 too high), and the 12 solutes in cobalt by a factor of 1.6 on average (11 too low). The worst was a magnetic solute, too low by a factor of 4.9 in r²SCAN, but within a quarter in three other functionals. The main method differed from 6 less certain values, among them Ru's only two, by a factor of 2.3 on average. We found no measurement for Rh, Ir or a compound.", "host": {"formula": "OsAl", "structure": "CsCl type", "space group": "Pm-3m (221)", "a, b and c in r²SCAN, Å": [2.998, 2.998, 2.998]}, "defects": [{"defect": "N between the sites", "the added resistivity in the dilute limit, in µΩ·cm per at.%, as a mean over directions": {"r²SCAN": 3.65, "PBEsol": 3.53, "RPBE": 3.61, "LAK": 3.85}, "the methods' range, as % of their mean": 9, "that resistivity from the small cell, in r²SCAN": {"relaxed": 3.7, "relaxed, with spin–orbit coupling": 4.43}, "the relaxed defect, in r²SCAN": {"nearest atoms' distances from it, Å (and those of their sites in the perfect crystal)": ["2 Al at 1.83 (1.50)", "4 Os at 2.13 (2.12)"], "largest move of a host atom, Å": 0.33, "swelling of the crystal at a fixed number of sites, Å³, from the stress": 7.2, "Bader charge, e": -1.78, "host atoms' median Bader charges, e": {"Al": 2.29, "Os": -2.28}}, "search": {"starts": 5, "of which ended in this form": 3, "next lowest ends, in r²SCAN": [{"eV higher, in the small cell": 1.21, "nearest atoms": {"Os": 2, "Al": 4}, "shortest distance, Å": 1.8}]}, "doubts": ["Some of these results are doubtful; see the notes after them."], "notes_on_the_results": {"doubts": ["Spin–orbit coupling, which these values lack, raises the small cell's by 20%."]}}, {"defect": "N bound to a vacancy on the Al site", "the added resistivity in the dilute limit, in µΩ·cm per at.%, as a mean over directions": {"r²SCAN": 5.84, "PBEsol": 5.45, "RPBE": 5.68, "LAK": 6.4}, "the methods' range, as % of their mean": 16, "that resistivity from the small cell, in r²SCAN": {"relaxed": 6.79, "with the host's atoms left on their sites": 5.22, "relaxed, with spin–orbit coupling": 8.47}, "the relaxed defect, in r²SCAN": {"nearest atoms' distances from it, Å (and those of their sites in the perfect crystal)": ["1 Al at 1.94 (1.63)", "4 Os at 2.04 (2.12)"], "largest move of a host atom, Å": 0.31, "distance from the site's middle, Å": 1.37, "swelling of the crystal at a fixed number of sites, Å³, from the stress": -1.4, "Bader charge, e": -1.35, "host atoms' median Bader charges, e": {"Al": 2.29, "Os": -2.29}}, "search": {"starts": 6, "of which ended in this form": 3, "next lowest ends, in r²SCAN": [{"eV higher, in the large cell": 0.26, "nearest atoms": {"Os": 5, "Al": 1}, "shortest distance, Å": 1.93}, {"eV higher, in the small cell": 0.43, "nearest atoms": {"Os": 4}, "shortest distance, Å": 1.92}]}, "doubts": ["Some of these results are doubtful; see the notes after them."], "notes_on_the_results": {"doubts": ["The small cell's value is 16% higher, so the large one's may not have converged.", "Spin–orbit coupling, which these values lack, raises the small cell's by 25%.", "In r²SCAN it's only metastable, since the same atoms are 0.88 eV lower as a pair: N near the Al site, with its atom gone and one or more others displaced."]}}, {"defect": "N bound to a vacancy on the Os site", "the added resistivity in the dilute limit, in µΩ·cm per at.%, as a mean over directions": {"r²SCAN": 10.9, "PBEsol": 10.6, "RPBE": 10.9, "LAK": 11.5}, "the methods' range, as % of their mean": 8, "that resistivity from the small cell, in r²SCAN": {"relaxed": 11.3, "with the host's atoms left on their sites": 9.87, "relaxed, with spin–orbit coupling": 13.3}, "the relaxed defect, in r²SCAN": {"nearest atoms' distances from it, Å (and those of their sites in the perfect crystal)": ["2 Al at 1.82 (1.50)", "1 Os at 2.06 (2.05)", "2 Os at 2.10 (2.12)"], "largest move of a host atom, Å": 0.32, "distance from the site's middle, Å": 2.19, "swelling of the crystal at a fixed number of sites, Å³, from the stress": 5.2, "Bader charge, e": -1.77, "host atoms' median Bader charges, e": {"Al": 2.29, "Os": -2.29}}, "search": {"starts": 6, "of which ended in this form": 2, "next lowest ends, in r²SCAN": [{"eV higher, in the small cell": 0.86, "nearest atoms": {"Al": 4, "Os": 1}, "shortest distance, Å": 2.04}]}, "doubts": ["Some of these results are doubtful; see the notes after them."], "notes_on_the_results": {"doubts": ["Spin–orbit coupling, which these values lack, raises the small cell's by 18%."]}}], "lower pairs": [{"defect": "N near the Al site, with its atom gone and one or more others displaced", "the added resistivity in the dilute limit, in µΩ·cm per at.%, as a mean over directions": {"r²SCAN": 14.7, "PBEsol": 14.3, "RPBE": 14.7, "LAK": 15.2}, "the methods' range, as % of their mean": 6, "its energy less that of N bound to a vacancy on the Al site, which has the same atoms, eV": {"r²SCAN": -0.88, "PBEsol": -0.68, "RPBE": -0.8}, "that resistivity from the small cell, in r²SCAN": {"relaxed": 14.8, "relaxed, with spin–orbit coupling": 17.6}, "the relaxed defect, in r²SCAN": {"nearest atoms' distances from it, Å (and those of their sites in the perfect crystal)": ["1 Al at 1.81 (1.50)", "1 Al at 1.82 (1.50)", "1 Os at 2.08 (2.07)", "2 Os at 2.10 (2.12)"], "largest move of a host atom, Å": 2.29, "distance from the site's middle, Å": 4.55, "its distance from the nearest site, which is Al's, Å": 1.5, "host atoms that moved over 1 Å": ["Os by 2.29 Å, to 0.30 Å from the nearest site, which is Al's"], "swelling of the crystal at a fixed number of sites, Å³, from the stress": 6.2, "Bader charge, e": -1.77, "host atoms' median Bader charges, e": {"Al": 2.29, "Os": -2.29}}, "search": {"starts": 7, "of which ended in this form": 1, "next lowest ends, in r²SCAN": [{"eV higher, in the large cell": 0.87, "nearest atoms": {"Al": 1, "Os": 4}, "shortest distance, Å": 1.94}]}, "doubts": ["Some of these results are doubtful; see the notes after them."], "notes_on_the_results": {"doubts": ["Spin–orbit coupling, which these values lack, raises the small cell's by 19%."]}}], "where it sits": {"about": "Each place's energy over the lowest one's, in eV, with any host atom that it replaces returned to the crystal. Vibrations are left out, and this doesn't say how much dissolves. Those of the lower pairs that have a displaced host atom are left out of all this, and can be the lowest near a bound. The energies depend on the host's chemical potentials, and are given at the two outer bounds, where one of its own point defects costs nothing. A compound that forms a second phase first can stop an eV or more short of either. A functional is left out if those defects lack it, or if in it they would form by themselves. A place that is lowest at both bounds is lowest at any composition, and otherwise these don't settle it.", "at the bound that is rich in Os": {"between the sites": {"r²SCAN": 0.0, "PBEsol": 0.0, "RPBE": 0.0}, "bound to a vacancy on the Al site": {"r²SCAN": 1.82, "PBEsol": 1.6, "RPBE": 1.5}, "bound to a vacancy on the Os site": {"r²SCAN": 1.37, "PBEsol": 1.52, "RPBE": 1.22}}, "at the bound that is rich in Al": {"between the sites": {"r²SCAN": 0.0, "PBEsol": 0.0, "RPBE": 0.0}, "bound to a vacancy on the Al site": {"r²SCAN": 2.78, "PBEsol": 2.67, "RPBE": 2.48}, "bound to a vacancy on the Os site": {"r²SCAN": 0.41, "PBEsol": 0.44, "RPBE": 0.24}}, "halfway between those": {"between the sites": {"r²SCAN": 0.0, "PBEsol": 0.0, "RPBE": 0.0}, "bound to a vacancy on the Al site": {"r²SCAN": 2.3, "PBEsol": 2.14, "RPBE": 1.99}, "bound to a vacancy on the Os site": {"r²SCAN": 0.89, "PBEsol": 0.98, "RPBE": 0.73}}}, "series": ["The resistivity of N between the sites in conductors for wiring", "The resistivity of foreign atoms between the sites of OsAl", "The resistivity of N in place of an atom in conductors for wiring", "The resistivity of foreign atoms on the Al site of OsAl", "The resistivity of foreign atoms on the Os site of OsAl", "The resistivity of N paired with a vacancy or a displaced atom in conductors for wiring"], "structures, in r²SCAN": {"crystal": {"primitive vectors, Å": [[2.998, 0.0, 0.0], [0.0, 2.998, 0.0], [0.0, 0.0, 2.998]], "atoms, Å": ["Al 0 0 0", "Os 1.499 1.499 1.499"], "supercell, in primitive vectors": [[3, 3, 3], [-3, 3, -3], [-3, -3, 3]]}, "N between the sites": {"place in the crystal, Å": [0.0, 0.0, 1.499], "nearest atoms, from there": ["N 0 0 0", "Al 0 0 -1.831", "Al 0 0 1.831", "Os -1.509 1.509 0", "Os 1.509 1.509 0", "Os 1.509 -1.509 0", "Os -1.509 -1.509 0", "Al 3.001 0 -1.541", "Al 0 -3.001 1.541", "Al 3.001 0 1.541", "Al -3.001 0 -1.541", "Al -3.001 0 1.541", "Al 0 3.001 -1.541", "Al 0 3.001 1.541", "Al 0 -3.001 -1.541", "Os 1.525 -1.525 3.047", "Os 1.525 -1.525 -3.047", "Os -1.525 -1.525 3.047", "Os -1.525 1.525 3.047", "Os 1.525 1.525 3.047", "Os 1.525 1.525 -3.047", "Os -1.525 -1.525 -3.047", "Os -1.525 1.525 -3.047"]}, "N bound to a vacancy on the Al site": {"place in the crystal, Å": [0.0, 0.0, 0.0], "nearest atoms, from there": ["N 0 -1.366 0", "Os 1.443 -1.448 -1.443", "Os 1.443 -1.448 1.443", "Os -1.443 -1.448 -1.443", "Os -1.443 -1.448 1.443", "Os -1.452 1.493 1.452", "Os 1.452 1.493 1.452", "Os 1.452 1.493 -1.452", "Os -1.452 1.493 -1.452", "Al 3.022 0.032 0", "Al -3.022 0.032 0", "Al 0 0.032 3.022", "Al 0 0.032 -3.022", "Al 0 3.05 0", "Al 0 -3.311 0", "Al 2.984 0.022 2.984", "Al 2.984 0.022 -2.984", "Al -2.984 0.022 2.984", "Al -2.984 0.022 -2.984", "Al 0 3.015 -3", "Al 3 3.015 0", "Al -3 3.015 0", "Al 0 3.015 3", "Al 0 -3.015 3.001", "Al 0 -3.015 -3.001", "Al 3.001 -3.015 0", "Al -3.001 -3.015 0"]}, "N bound to a vacancy on the Os site": {"place in the crystal, Å": [1.499, 1.499, 1.499], "nearest atoms, from there": ["N -1.55 0 1.55", "Al 1.475 -1.475 -1.475", "Al 1.475 1.475 -1.475", "Al 1.477 -1.519 1.482", "Al -1.482 -1.519 -1.477", "Al -1.482 1.519 -1.477", "Al 1.477 1.519 1.482", "Al -1.463 -1.813 1.463", "Al -1.463 1.813 1.463", "Os -3.006 0 0.032", "Os -0.032 0 3.006", "Os 3.014 0 0.012", "Os -0.012 0 -3.014", "Os 0.04 3.093 -0.04", "Os 0.04 -3.093 -0.04", "Os 2.949 0 2.974", "Os -2.974 0 -2.949", "Os 2.974 0 -2.974", "Os 0.005 2.99 -2.978", "Os 0.005 -2.99 -2.978", "Os 2.978 2.99 -0.005", "Os 2.978 -2.99 -0.005", "Os -3.008 0 3.008", "Os 0.031 -3.034 3.008", "Os -3.008 3.034 -0.031", "Os 0.031 3.034 3.008", "Os -3.008 -3.034 -0.031"]}, "N near the Al site, with its atom gone and one or more others displaced": {"place of the site that lost its atom, Å": [0.0, 0.0, 0.0], "nearest atoms, from there": ["Os 0.177 -0.177 -0.17", "Os -1.41 1.41 1.407", "Os 1.491 1.48 -1.474", "Os -1.48 -1.491 -1.474", "Os 1.45 -1.45 1.548", "Os -1.499 1.499 -1.5", "Os 1.502 1.51 1.516", "Os -1.51 -1.502 1.516", "Al 0.027 -0.027 -2.99", "Al 3.003 -0.021 0.019", "Al 0.021 -3.003 0.019", "Al -3.025 -0.011 -0.004", "Al 0.011 3.025 -0.004", "Al -0.014 0.014 3.056", "Al -2.98 2.98 0.001", "Al -2.982 0.005 2.986", "Al -0.005 2.982 2.986", "Al 2.99 -2.99 0.312", "Al 0.004 3.005 -2.998", "Al -3.005 -0.004 -2.998", "Al 3.012 3.005 0.013", "Al -3.005 -3.012 0.013", "Al 0.032 -2.997 -3.027", "Al 2.997 -0.032 -3.027", "Al -0.022 -3.002 3.039", "Al 3.002 0.022 3.039", "N 3.036 -3.036 -1.5", "Os 1.539 -4.515 -1.502", "Os 4.515 -1.539 -1.502", "Al 2.966 -2.966 -3.313", "Os 4.504 -4.504 -1.5", "Al 3.007 -6.001 0.061", "Al 6.001 -3.007 0.061", "Al 3.01 -6.004 -3.056", "Al 6.004 -3.01 -3.056"]}}, "run_times": ["r²SCAN relaxation of the perfect crystal in our DFT code (2 atoms): 7 s on 8 vCPUs (Intel Xeon).", "r²SCAN relaxations from several starts, without symmetry, in our DFT code, 4 runs (64 to 65 atoms): 597 to 1,761 s each on 16 vCPUs (AMD EPYC, Intel Xeon).", "r²SCAN search for lower electronic states in our DFT code, 4 runs (64 to 65 atoms): 311 to 2,606 s each on 16 vCPUs (AMD EPYC, AMD EPYC 9755, Intel Xeon).", "PBEsol stresses of the perfect crystal, for its volume, in our DFT code (2 atoms): 14 s on 8 vCPUs (Intel Xeon).", "PBEsol search for lower electronic states in our DFT code, 4 runs (64 to 65 atoms): 97 to 544 s each on 16 vCPUs (AMD EPYC, AMD EPYC 9R45, Intel Xeon 6975P-C).", "RPBE stresses of the perfect crystal, for its volume, in our DFT code (2 atoms): 13 s on 8 vCPUs (Intel Xeon).", "RPBE search for lower electronic states in our DFT code, 4 runs (64 to 65 atoms): 155 to 555 s each on 16 vCPUs (AMD EPYC, AMD EPYC 9R45, Intel Xeon).", "r²SCAN relaxation in our DFT code, 5 runs (216 to 217 atoms): 101 to 1,078 s each on 16 vCPUs (AMD EPYC, AMD EPYC 9755, Intel Xeon).", "r²SCAN residual resistivity in our DFT code, 10 runs (64 to 217 atoms): 45 to 604 s each on 16 vCPUs (AMD EPYC, AMD EPYC 9755, AMD EPYC 9R45, Intel Xeon, Intel Xeon Platinum 8488C).", "PBEsol residual resistivity in our DFT code, 4 runs (216 to 217 atoms): 177 to 755 s each on 16 vCPUs (AMD EPYC, Intel Xeon).", "RPBE residual resistivity in our DFT code, 4 runs (216 to 217 atoms): 265 to 1,114 s each on 16 vCPUs (AMD EPYC, Intel Xeon, Intel Xeon 6975P-C).", "LAK stresses of the perfect crystal, for its volume, in our DFT code (2 atoms): 16 s on 8 vCPUs (Intel Xeon).", "LAK residual resistivity in our DFT code, 3 runs (216 to 217 atoms): 372 to 844 s each on 16 vCPUs (AMD EPYC, Intel Xeon).", "r²SCAN+SOC residual resistivity in our DFT code, 4 runs (64 to 65 atoms): 362 to 1,304 s each on 16 vCPUs (AMD EPYC, AMD EPYC 9755).", "r²SCAN single point on the perfect supercell in our DFT code, 2 runs (64 to 216 atoms): 13 to 31 s each on 16 vCPUs (AMD EPYC).", "PBEsol single point on the perfect supercell in our DFT code (216 atoms): 45 s on 16 vCPUs (AMD EPYC 9755).", "RPBE single point on the perfect supercell in our DFT code (216 atoms): 47 s on 16 vCPUs (Intel Xeon 6975P-C).", "r²SCAN stresses of the perfect crystal, for its volume, in our DFT code (2 atoms): 13 s on 8 vCPUs (Intel Xeon).", "LAK residual resistivity in our DFT code, in which at least one calculation stopped for want of memory: 339 s on 16 vCPUs (Intel Xeon 6975P-C).", "LAK residual resistivity in our DFT code (216 atoms): 27 s on one H100."]}